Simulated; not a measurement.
{"formula": "SmRuSi", "space_group": "P4/nmm", "property": "Bader charges", "method": {"name": "r²SCAN, with Bader's analysis of the density", "program": "our DFT code", "known_error": "In our tests on ten compounds of lanthanides with 4f in the core, our DFT code's charge on the lanthanide was 0.03 to 0.08 e higher than VASP's, and no other element's differed by more."}, "notes": ["A Bader charge is not an oxidation state: in a salt it's usually smaller, and in an alloy it also counts how the atoms share the space.", "Our own script averages the atoms' charges, and gives any maximum of the density on a bond between two like atoms of a non-metal or metalloid to those atoms.", "Electrons between the atoms, as in an electride, count as an atom's unless the density has a maximum there.", "The remaining notes are on the crystal's structure and ground state.", "Sm is calculated as trivalent, with its 4f electrons held in the core, so their moment and levels are left out. Its PAW file is pslibrary's, regenerated with an added f projector that was set by agreement with VASP."], "caution": "The crystal's structure or ground state is in some doubt; see the notes after the results.", "values": {"mean_charges_e": {"Sm": 1.39, "Ru": -1.03, "Si": -0.36}, "mean_basin_volumes_Å3": {"Sm": 21.2, "Ru": 18.6, "Si": 20.1}}, "structure": {"origin_choice": 2, "cell": {"a": 4.217, "c": 6.736}, "sites": [["Sm", "2c", 0.25, 0.25, 0.3189], ["Ru", "2a", 0.75, 0.25, 0], ["Si", "2c", 0.25, 0.25, 0.8216]], "relaxed_in": "r²SCAN", "starting_structure": "a measured one from the Crystallography Open Database"}, "ground_state": {"method": "r²SCAN", "program": "our DFT code", "energy_above_hull_meV_per_atom": 0, "magnetic_order_without_4f_moments": "none"}, "notes_on_the_results": {"notes": ["The remaining notes are on the crystal's structure and ground state.", "Learned potentials relaxed some other structures of this formula and put them higher, and DFT didn't calculate them, so one may still be lower."]}, "run_times": {"this_property": ["Our DFT code, r²SCAN single point with Bader charges (6 atoms, 720 k-points): 28 s on 4 vCPUs (AMD EPYC)."]}}